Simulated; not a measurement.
{"formula": "Sr5Ca3Mn7FeO24", "space_group": "Cm", "property": "electric field gradients and quadrupole couplings", "method": {"name": "r²SCAN+U (U = 1.7 eV on Mn and 2.5 eV on Fe)", "program": "dft", "known_error": "In our tests on 74 crystals, none a known magnet or with a U, 83 quadrupole couplings lay typically 10% from the measured ones, but small ones can be far off, and in four salts with nearly degenerate d orbitals Fe's Mössbauer splittings were mostly 1.6 to 3 times too large."}, "notes": ["The gradients are for atoms at rest. Vzz is the tensor's principal value of largest size. A coupling is the size of eQVzz/h, for the isotope's tabulated quadrupole moment Q (Stone, IAEA, INDC(NDS)-0833, 2021). A site's number counts its element's sites in the structure's order.", "The gradients are those of the magnetic state, whose order, uneven filling of the orbitals or slight distortion can give a site a gradient or an asymmetry that the structure's symmetry forbids. Where it makes a site's atoms differ, the largest is given. An NQR line leaves out the hyperfine field of that order, which would split it.", "The remaining notes are on the crystal's structure and ground state.", "r²SCAN+U can choose the wrong magnetic order, or give one to a crystal that really has none."], "caution": "Some of these results are doubtful; see the notes after them.", "structure": {"cell": {"a": 10.755, "b": 10.678, "c": 7.537, "beta": 90}, "sites": [["Sr", "2a", 0.0008, 0, 0], ["Sr", "2a", 0.0001, 0, 0.4998], ["Sr", "2a", 0.5, 0, 0], ["Sr", "4b", 0.2483, 0.2508, 0.0001], ["Ca", "2a", 0.4973, 0, 0.4992], ["Ca", "4b", 0.2497, 0.2497, 0.4996], ["Mn", "2a", 0.2501, 0, 0.2529], ["Mn", "2a", 0.7478, 0, 0.2531], ["Mn", "2a", 0.7477, 0, 0.7467], ["Mn", "4b", 0.4997, 0.249, 0.2531], ["Mn", "4b", 0.4996, 0.2489, 0.747], ["Fe", "2a", 0.25, 0, 0.747], ["O", "2a", 0.2675, 0, 0.0009], ["O", "2a", 0.2306, 0, 0.4985], ["O", "2a", 0.7202, 0, 0.4999], ["O", "2a", 0.7695, 0, 0], ["O", "4b", 0.124, 0.1259, 0.7649], ["O", "4b", 0.1234, 0.3756, 0.2295], ["O", "4b", 0.1235, 0.3756, 0.77], ["O", "4b", 0.1245, 0.1254, 0.2337], ["O", "4b", 0.3709, 0.3721, 0.2786], ["O", "4b", 0.3708, 0.3722, 0.7215], ["O", "4b", 0.375, 0.1247, 0.2801], ["O", "4b", 0.3756, 0.1252, 0.7194], ["O", "4b", 0.5273, 0.2461, 0.4994], ["O", "4b", 0.4802, 0.2508, 0.0001]], "relaxed_in": "r²SCAN+U (U = 1.7 eV on Mn and 2.5 eV on Fe)", "starting_structure": "a calculated one from the Materials Project"}, "values": {"sites": {"Sr1": {"Vzz_1e21_V_per_m2": 2.5, "asymmetry": 0.57, "isotope": "87Sr", "quadrupole_coupling_size_MHz": 18.5, "highest_NQR_line_MHz": 2.99}, "Sr2": {"Vzz_1e21_V_per_m2": -2.05, "asymmetry": 0.12, "isotope": "87Sr", "quadrupole_coupling_size_MHz": 15.1, "highest_NQR_line_MHz": 2.52}, "Sr3": {"Vzz_1e21_V_per_m2": -1.38, "asymmetry": 0.73, "isotope": "87Sr", "quadrupole_coupling_size_MHz": 10.1, "highest_NQR_line_MHz": 1.62}, "Sr4": {"Vzz_1e21_V_per_m2": -1.52, "asymmetry": 0.75, "isotope": "87Sr", "quadrupole_coupling_size_MHz": 11.2, "highest_NQR_line_MHz": 1.78}, "Ca1": {"Vzz_1e21_V_per_m2": -1.14, "asymmetry": 0.59, "isotope": "43Ca", "quadrupole_coupling_size_MHz": 1.13, "highest_NQR_line_MHz": 0.233}, "Ca2": {"Vzz_1e21_V_per_m2": -1.15, "asymmetry": 0.02, "isotope": "43Ca", "quadrupole_coupling_size_MHz": 1.13, "highest_NQR_line_MHz": 0.242}, "Mn1": {"Vzz_1e21_V_per_m2": -2.46, "asymmetry": 0.08, "Vzz_axis": "along c (towards a neighbouring O)", "isotope": "55Mn", "quadrupole_coupling_size_MHz": 19.6, "highest_NQR_line_MHz": 5.88}, "Mn2": {"Vzz_1e21_V_per_m2": -0.26, "asymmetry": 0.62, "Vzz_axis": "along c (towards a neighbouring O)", "isotope": "55Mn", "quadrupole_coupling_size_MHz": 2.09, "highest_NQR_line_MHz": 0.588}, "Mn3": {"Vzz_1e21_V_per_m2": 0.11, "asymmetry": 0.18, "Vzz_axis": "along a", "isotope": "55Mn", "quadrupole_coupling_size_MHz": 0.858, "highest_NQR_line_MHz": 0.256}, "Mn4": {"Vzz_1e21_V_per_m2": -0.4, "asymmetry": 0.96, "Vzz_axis": "towards a neighbouring O", "isotope": "55Mn", "quadrupole_coupling_size_MHz": 3.16, "highest_NQR_line_MHz": 0.84}, "Mn5": {"Vzz_1e21_V_per_m2": -2.11, "asymmetry": 0.18, "Vzz_axis": "towards a neighbouring O", "isotope": "55Mn", "quadrupole_coupling_size_MHz": 16.8, "highest_NQR_line_MHz": 5.02}, "Fe": {"Vzz_1e21_V_per_m2": null}, "O1": {"Vzz_1e21_V_per_m2": 12.5, "asymmetry": 0.02, "isotope": "17O", "quadrupole_coupling_size_MHz": 7.76, "highest_NQR_line_MHz": 2.33}, "O2": {"Vzz_1e21_V_per_m2": 12.9, "asymmetry": 0.06, "isotope": "17O", "quadrupole_coupling_size_MHz": 7.98, "highest_NQR_line_MHz": 2.39}, "O3": {"Vzz_1e21_V_per_m2": 11.7, "asymmetry": 0.05, "isotope": "17O", "quadrupole_coupling_size_MHz": 7.24, "highest_NQR_line_MHz": 2.17}, "O4": {"Vzz_1e21_V_per_m2": 12.0, "asymmetry": 0.01, "isotope": "17O", "quadrupole_coupling_size_MHz": 7.44, "highest_NQR_line_MHz": 2.23}, "O5": {"Vzz_1e21_V_per_m2": 12.9, "asymmetry": 0.03, "isotope": "17O", "quadrupole_coupling_size_MHz": 8.01, "highest_NQR_line_MHz": 2.4}, "O6": {"Vzz_1e21_V_per_m2": 12.4, "asymmetry": 0.02, "isotope": "17O", "quadrupole_coupling_size_MHz": 7.67, "highest_NQR_line_MHz": 2.3}, "O7": {"Vzz_1e21_V_per_m2": 12.0, "asymmetry": 0.04, "isotope": "17O", "quadrupole_coupling_size_MHz": 7.4, "highest_NQR_line_MHz": 2.22}, "O8": {"Vzz_1e21_V_per_m2": 11.9, "asymmetry": 0.05, "isotope": "17O", "quadrupole_coupling_size_MHz": 7.38, "highest_NQR_line_MHz": 2.21}, "O9": {"Vzz_1e21_V_per_m2": 12.0, "asymmetry": 0.11, "isotope": "17O", "quadrupole_coupling_size_MHz": 7.41, "highest_NQR_line_MHz": 2.22}, "O10": {"Vzz_1e21_V_per_m2": 11.6, "asymmetry": 0.09, "isotope": "17O", "quadrupole_coupling_size_MHz": 7.17, "highest_NQR_line_MHz": 2.15}, "O11": {"Vzz_1e21_V_per_m2": 11.6, "asymmetry": 0.13, "isotope": "17O", "quadrupole_coupling_size_MHz": 7.17, "highest_NQR_line_MHz": 2.14}, "O12": {"Vzz_1e21_V_per_m2": 12.6, "asymmetry": 0.06, "isotope": "17O", "quadrupole_coupling_size_MHz": 7.81, "highest_NQR_line_MHz": 2.34}, "O13": {"Vzz_1e21_V_per_m2": 11.4, "asymmetry": 0.08, "isotope": "17O", "quadrupole_coupling_size_MHz": 7.07, "highest_NQR_line_MHz": 2.12}, "O14": {"Vzz_1e21_V_per_m2": 11.6, "asymmetry": 0.07, "isotope": "17O", "quadrupole_coupling_size_MHz": 7.19, "highest_NQR_line_MHz": 2.15}}}, "ground_state": {"method": "r²SCAN+U", "program": "dft", "energy_above_hull_meV_per_atom": 43, "magnetic_order": "ferrimagnetic"}, "notes_on_the_results": {"notes": ["In 10²¹ V/m², Vzz comes out as −0.43 (asymmetry 0.73) at Fe. That isn't given as a value, since it changes much with the k-points.", "By Löwdin's projections, Mn1's d orbitals hold 4.99 electrons, and dxy + dx²−y² − (dxz + dyz)/2 − dz² is −0.07, with z along the axis of Vzz; Mn4's d orbitals hold 4.98 electrons, and dxy + dx²−y² − (dxz + dyz)/2 − dz² is 0.00, with z along the axis of Vzz; Mn5's d orbitals hold 4.99 electrons, and dxy + dx²−y² − (dxz + dyz)/2 − dz² is −0.07, with z along the axis of Vzz. These counts move charge from anions to cations, so they compare only between sites with like neighbours, and to about 0.03 electron. A positive imbalance makes Vzz more positive, but uneven p orbitals, which aren't counted, often outweigh it.", "At Sr1, Sr2, Sr3, Sr4, Ca1, Ca2, O1, O2, O3, O4, O5, O6, O7, O8, O9, O10, O11, O12, O13 and O14, a coarser mesh of k-points may change the gradient by up to a quarter, or by 0.04 × 10²¹ V/m² where it is small.", "Where the asymmetry is near 1, Vzz's sign and axis say little.", "The remaining notes are on the crystal's structure and ground state.", "The electrons with a U may settle in several states, and this is the lowest that a search found in this cell.", "The crystal comes out as a metal with its U, which suits insulators: a U favours moments, and an order of charges or orbitals that would open a gap can be missed."]}, "run_times": {"this_property": ["r²SCAN+U single point with electric field gradients, 2 runs (40 atoms, spin-polarised): 3.6 min (128 k-points) and 6.0 min (250 k-points) on 16 vCPUs (Intel Xeon).", "r²SCAN+U single point (40 atoms, 200 k-points, spin-polarised): 2.9 min on 16 vCPUs (AMD EPYC).", "Together these used 3.4 vCPU-hours."]}}